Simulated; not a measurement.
{"formula": "Ba3GeAs4", "space_group": "Pnma", "property": "refractive index and optical absorption", "method": {"name": "r²SCAN+rVV10 by independent particles, moved to HSE06's gap, without excitons, local fields, phonons or spin–orbit coupling", "program": "dft", "known_error": "In our tests on 54 crystals with direct gaps over 1.2 eV, it missed the refractive index measured below the gap by 3% on average, while Abbe numbers were about a quarter too high, and absorption near the edge was often only half the measured."}, "notes": ["Local fields, which are strong in a molecule or a molecular ion, would lower the index most along its bonds, and can halve the birefringence.", "The onsets share the error of HSE06's gap. In our tests on 150 semiconductors to which it gave 1 to 4 eV, HSE06 missed the measured gap by 0.3 eV on average, and was up to about 1 eV too narrow in ionic ones.", "Coordinates of k are in the reciprocal axes of the conventional cell."], "caution": "The crystal's structure or ground state is in some doubt; see the notes after the results.", "values": {"refractive_index_at_long_wavelengths": 3.55, "electronic_permittivity": 12.6, "refractive_index_at_589_nm": 3.44, "refractive_index_at_589_nm_by_polarisation": {"along a": 4.3, "along b": 2.69, "along c": 3.25}, "birefringence_at_long_wavelengths": 0.647, "birefringence_at_589_nm": 1.618, "abbe_number": null, "onset_of_direct_absorption_at_1_per_μm_eV": 1.2, "onset_above_band_gap_eV": 0.04, "onset_of_direct_absorption_at_10_per_μm_eV": 1.35, "direct_absorption_at_589_nm_per_μm": 31, "efficiency_of_an_ideal_solar_cell_0.5_μm_thick_by_direct_absorption_percent": 31.7}, "structure": {"cell": {"a": 8.647, "b": 11.055, "c": 10.104}, "sites": [["Ba", "4c", 0.1603, 0.25, 0.0914], ["Ba", "8d", 0.0346, 0.5487, 0.3138], ["Ge", "4c", 0.2715, 0.25, 0.5531], ["As", "4c", 0.043, 0.25, 0.4144], ["As", "4c", 0.2071, 0.25, 0.7818], ["As", "8d", 0.1311, 0.5452, 0.9702]], "relaxed_in": "r²SCAN+rVV10", "starting_structure": "a calculated one from the Alexandria database"}, "ground_state": {"method": "r²SCAN+rVV10", "program": "dft", "energy_above_hull_meV_per_atom": 16, "magnetic_order": "none"}, "notes_on_the_results": {"notes": ["Every transition is moved up by 0.30 eV, which makes the least direct gap 1.20 eV, as in HSE06. The band gap in HSE06 is 1.16 eV, and without phonons nothing is absorbed between the two.", "The transition across r²SCAN+rVV10's least direct gap, at a point near k = (0.35, 0, 0), is allowed: its Kane energy 2|p|²/m is 1.95 eV, as a mean over polarisations (0.00 along a, 5.8 along b and 0.00 along c).", "Some polarisation reaches 1 per μm at 1.20 eV, and at 1.40 eV all of them do, a spread of 0.20 eV. By axis, it is first reached at 1.40 eV along a, 1.20 eV along b and 1.39 eV along c.", "Up to 8 eV, the mean ε₂, smoothed by 0.1 eV, has peaks of 10 at 1.6 eV, 12 at 2.8 eV and 12 at 4.0 eV.", "Light of 589 nm lies above the direct gap, so the index there is the real part of a complex one, which we haven't tested and which can change fast with the wavelength. The mean index doesn't rise from 656 nm to 486, where it is 3.83 and 3.63, so it has no Abbe number.", "Sunlight (AM1.5G) offers 42.0 mA/cm² above the band gap of 1.16 eV, of which a film 500 nm thick on a mirror, with no reflection at its front, absorbs 39.9. With only the radiative loss of a perfect absorber with that gap, a film's efficiency would be 31.7%.", "The remaining notes are on the crystal's structure and ground state.", "At its size, the gap in r²SCAN+rVV10 is typically 20 to 40% too narrow, by our tests, and can be under half the real one."]}, "run_times": {"this_property": ["HSE06 single point with band energies (32 atoms, 8 k-points, bands at 8 k-points): 95 s on 32 vCPUs (Intel Xeon).", "r²SCAN+rVV10 single point with independent-particle optics (32 atoms, 36 k-points, 18-point k-mesh for the optics, 436 bands, k·p interpolation between the k-points): 73 s on 16 vCPUs (AMD EPYC).", "r²SCAN+rVV10 single point with independent-particle optics (32 atoms, 36 k-points, 1 k-point for the optics, 111 empty bands): 38 s on 16 vCPUs (AMD EPYC).", "Together these used 80 vCPU-minutes."]}}